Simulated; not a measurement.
{"formula": "C26H24Br2CoN4O8", "space_group": "P-1", "property": "refractive index and optical absorption", "method": {"name": "r²SCAN+rVV10 by independent particles, moved to HSE06's gap, without excitons, local fields, phonons or spin–orbit coupling", "program": "dft", "known_error": "We have no test on magnets, and in our tests on 54 other crystals with direct gaps over 1.2 eV, it missed the refractive index measured below the gap by 3% on average."}, "notes": ["In a magnet one shift for all transitions is crude, and those within an ion's own shell, which colour many such crystals, are missing.", "The onsets share the error of HSE06's gap. In our tests on 44 magnetic insulators of 3d metals, HSE06 missed the measured gap, mostly an edge of absorption, by 0.7 eV on average, and was usually too wide.", "The remaining notes are on the crystal's structure and ground state.", "Without a U, the gap in r²SCAN+rVV10 of a compound with moments on an open d shell can be several times too narrow.", "r²SCAN+rVV10 can choose the wrong magnetic order, or give one to a crystal that really has none."], "caution": "The crystal's structure or ground state is in some doubt; see the notes after the results.", "structure": {"cell": {"a": 7.638, "b": 9.8, "c": 9.72, "alpha": 76.62, "beta": 83.96, "gamma": 71.33}, "sites": [["N", "2i", 0.0023, 0.783, 0.0852], ["N", "2i", 0.3444, 0.5608, 0.854], ["H", "2i", 0.0174, 0.6101, 0.7498], ["H", "2i", 0.0531, 0.8132, 0.4928], ["H", "2i", 0.1389, 0.2687, 0.6429], ["H", "2i", 0.2526, 0.4648, 0.2847], ["H", "2i", 0.2533, 0.1741, 0.996], ["H", "2i", 0.2559, 0.7217, 0.1747], ["H", "2i", 0.2355, 0.8949, 0.8333], ["H", "2i", 0.2486, 0.6434, 0.7928], ["H", "2i", 0.3673, 0.8448, 0.9623], ["H", "2i", 0.4086, 0.0593, 0.2227], ["H", "2i", 0.441, 0.5909, 0.8949], ["H", "2i", 0.4015, 0.8536, 0.6445], ["Co", "1a", 0, 0, 0], ["C", "2i", 0.0138, 0.4994, 0.7969], ["C", "2i", 0.0427, 0.0869, 0.2655], ["C", "2i", 0.0899, 0.1774, 0.4748], ["C", "2i", 0.138, 0.5418, 0.223], ["C", "2i", 0.1411, 0.6837, 0.1621], ["C", "2i", 0.1435, 0.257, 0.9339], ["C", "2i", 0.1578, 0.3971, 0.8774], ["C", "2i", 0.1647, 0.1202, 0.355], ["C", "2i", 0.1958, 0.2244, 0.5502], ["C", "2i", 0.3239, 0.4296, 0.9123], ["C", "2i", 0.3488, 0.1069, 0.3134], ["C", "2i", 0.3761, 0.2159, 0.5025], ["C", "2i", 0.4555, 0.156, 0.3863], ["O", "2i", 0.1164, 0.0008, 0.1823], ["O", "2i", 0.1288, 0.8476, 0.7249], ["O", "2i", 0.2719, 0.9285, 0.9126], ["O", "2i", 0.4368, 0.3354, 0.9965], ["Br", "2i", 0.4817, 0.7095, 0.4021]], "relaxed_in": "r²SCAN+rVV10", "starting_structure": "a measured one from the Crystallography Open Database"}, "values": {"refractive_index_at_long_wavelengths": 1.72, "electronic_permittivity": 2.97, "refractive_index_at_589_nm": 1.76, "refractive_index_at_589_nm_by_polarisation": {"at 30° from c": 1.65, "at 39° from b": 1.71, "at 30° from a": 1.91}, "birefringence_at_long_wavelengths": 0.235, "birefringence_at_589_nm": 0.258, "abbe_number": 26, "onset_of_direct_absorption_at_1_per_μm_eV": 3.45, "onset_above_band_gap_eV": 0.02, "onset_of_direct_absorption_at_10_per_μm_eV": 5.66, "direct_absorption_at_589_nm_per_μm": 0, "efficiency_of_an_ideal_solar_cell_0.5_μm_thick_by_direct_absorption_percent": 1.3}, "ground_state": {"method": "r²SCAN+rVV10", "program": "dft", "energy_above_hull_meV_per_atom": 213, "magnetic_order": "ferromagnetic", "kind_of_order_is_decided_in_this_method": false}, "notes_on_the_results": {"notes": ["Every transition is moved up by 1.72 eV, which makes the least direct gap 3.45 eV, as in HSE06. The band gap in HSE06 is 3.43 eV, and without a phonon or the flip of a spin nothing is absorbed between the two.", "The transition across r²SCAN+rVV10's least direct gap, at Γ, is weak: its Kane energy 2|p|²/m is 0.14 eV, as a mean over polarisations. The first transition at that point whose mean Kane energy is 1 eV or more lies 2.32 eV higher.", "Some polarisation reaches 1 per μm at 3.45 eV, and at 5.37 eV all of them do, a spread of 1.92 eV. The first polarisation lies at 14° from b and the last at 31° from a, 88° apart. In between, the strongest absorption falls back to 0.14 per μm, at 4.07 eV.", "Up to 10 eV, the mean ε₂, smoothed by 0.1 eV, has 6 peaks, of which the lowest in energy and the most prominent are 0.31 at 3.6 eV, 4.0 at 5.9 eV, 4.3 at 6.5 eV and 3.6 at 7.1 eV.", "The remaining notes are on the crystal's structure and ground state.", "Its volume ends 6% smaller than in the measured structure from which it began. The calculation leaves out thermal and zero-point expansion.", "The magnetic order is undecided, since the lowest states are too close to rank with confidence. The spins lie 7.6 Å or more apart and hardly couple, so they would be paramagnetic at all but the lowest temperatures.", "With one of its ions in another spin state, the crystal lies about as low, and the real one may be in that state."]}, "run_times": {"this_property": ["HSE06 single point with band energies (65 atoms, 12 k-points, bands at 6 k-points, spin-polarised): 67 s on 32 vCPUs (AMD EPYC).", "r²SCAN+rVV10 single point with independent-particle optics (65 atoms, 72 k-points, 36-point k-mesh for the optics, 280 bands, k·p interpolation between the k-points, spin-polarised): 3.5 min on 16 vCPUs (AMD EPYC).", "r²SCAN+rVV10 single point with independent-particle optics (65 atoms, 72 k-points, 1 k-point for the optics, 90 empty bands, spin-polarised): 4.1 min on 16 vCPUs (AMD EPYC).", "Together these used 2.6 vCPU-hours."]}}